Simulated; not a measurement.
{"formula": "ZnMo2O7", "space_group": "P2_1", "property": "electronic permittivity and Born charges", "method": {"name": "HSE06 perturbation theory, with the ions held, on the structure from r²SCAN", "program": "dft", "known_error": "In our tests of HSE06 on 19 crystals without moments, the electronic permittivity was typically 2% from the measured one, and at worst 35% too low."}, "notes": ["The indices and the reflectance, at normal incidence, hold well below the gap and above the vibrations, and the polarisability is by Clausius and Mossotti's relation. A single permittivity is a mean over directions, and the single index and the reflectance follow from the mean electronic permittivity. The principal indices are listed lowest first, and the birefringence is their spread.", "Tensors have x along a and y in the plane of a and b, and a Born tensor is that of the atom at its site's listed position, with a row for each direction of the field. An element's sites are numbered in the structure's order.", "The structure's stability wasn't tested in HSE06.", "The remaining notes are on the crystal's structure and ground state.", "In a wide-gap oxide of Ti, V, Nb, Ta, Mo or W, the gap in r²SCAN is typically 0 to 15% below the measured edge of absorption, by our tests."], "caution": "The crystal's structure or ground state is in some doubt; see the notes after the results.", "structure": {"cell": {"a": 5.778, "b": 6.859, "c": 8.021, "beta": 109.59}, "sites": [["Zn", "2a", -0.1157, 0, 0.1164], ["Mo", "2a", 0.0175, 0.5234, 0.289], ["Mo", "2a", 0.5367, 0.4662, 0.714], ["O", "2a", 0.02, 0.4342, 0.0816], ["O", "2a", 0.1997, 0.0982, 0.2811], ["O", "2a", 0.1888, 0.8834, 0.6582], ["O", "2a", 0.1098, 0.2589, 0.7372], ["O", "2a", 0.304, 0.491, 0.4921], ["O", "2a", 0.3637, 0.7299, 0.2418], ["O", "2a", 0.4374, 0.5592, 0.8848]], "relaxed_in": "r²SCAN", "starting_structure": "a calculated one from the Materials Project"}, "values": {"electronic_permittivity": 3.37, "refractive_index": 1.84, "principal_refractive_indices": [1.8, 1.834, 1.875], "birefringence": 0.074, "reflectance_below_the_gap": 0.087, "electronic_polarisability_Å3_per_formula_unit": 15.8, "electronic_permittivity_tensor": [[3.38, 0, 0.04], [0, 3.24, 0], [0.04, 0, 3.5]], "born_charges_e": [{"site": "Zn", "mean": 2.52, "tensor": [[2.85, -0.06, 0.49], [0.25, 2.12, -0.68], [-0.65, 0.21, 2.6]]}, {"site": "Mo1", "mean": 4.91, "tensor": [[4.08, -0.18, -0.08], [0.23, 5.13, -0.39], [0.47, -0.14, 5.52]]}, {"site": "Mo2", "mean": 4.64, "tensor": [[5.07, -0.3, -0.12], [0.19, 3.99, -0.52], [0.64, 0.18, 4.85]]}, {"site": "O1", "mean": -1.91, "tensor": [[-1.15, 0.3, 0.54], [0.28, -1.12, -0.82], [1.06, -0.6, -3.45]]}, {"site": "O2", "mean": -1.65, "tensor": [[-2.74, 0.95, -0.32], [0.79, -1.3, -0.02], [-0.53, 0.05, -0.92]]}, {"site": "O3", "mean": -1.22, "tensor": [[-1.56, 0.77, 0.4], [0.94, -1.37, -0.39], [0.39, -0.38, -0.74]]}, {"site": "O4", "mean": -1.72, "tensor": [[-1.2, -0.76, -0.07], [-0.77, -3.17, -0.52], [-0.07, -0.37, -0.79]]}, {"site": "O5", "mean": -2.4, "tensor": [[-1.76, 0.25, -1.71], [0.33, -0.85, 0.98], [-2.31, 0.5, -4.58]]}, {"site": "O6", "mean": -1.46, "tensor": [[-1.16, -0.93, -0.17], [-0.83, -2.5, -0.28], [-0.1, -0.22, -0.73]]}, {"site": "O7", "mean": -1.71, "tensor": [[-2.44, 0.55, 1.05], [0.23, -0.94, -0.45], [1.1, -0.48, -1.76]]}]}, "ground_state": {"method": "r²SCAN", "program": "dft", "energy_above_hull_meV_per_atom": 70, "magnetic_order": "none"}, "notes_on_the_results": {"notes": ["The remaining notes are on the crystal's structure and ground state.", "The crystal's relaxation moved far from the starting structure."]}, "run_times": {"this_property": ["HSE06 single point (20 atoms, 12 k-points): 15 s on 16 vCPUs (AMD EPYC).", "HSE06 DFPT permittivity and Born charges with their ground state (20 atoms, 12 k-points, further k-points of its own for the field's response): 69 s on 16 vCPUs (AMD EPYC).", "Together these used 22 vCPU-minutes."]}}